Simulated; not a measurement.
{"formula": "BaMgAsF", "space_group": "P4/nmm", "property": "point defect", "of": {"defect": "K on Ba's site"}, "method": {"name": "r²SCAN supercell at one k-point, searched from several starting structures in PBEsol, relaxed in VASP, given its energies by single points in our DFT code, corrected for its size, and set against HSE06's band edges", "program": "VASP 6.6.1 for the supercells' structures, with our DFT code for their energies, our DFT code for the band edges and the permittivity, and pydefect 0.10.1 for the correction", "known_error": "Twenty-four acceptors' levels were 0.26 eV from measured ones on average, and mostly too deep; formation energies were 0.5 eV off for Schottky and Frenkel pairs, nearly all in halides, and a like calculation of neutral oxygen vacancies was 0.8 eV off. All those tests but the oxygen vacancies' had VASP's energies for the supercells, and not our DFT code's. The cells weren't relaxed again in our DFT code, which would usually change the energies only slightly."}, "notes": ["Charges from +1 to −1 were calculated, in a supercell of 48 atoms whose images lie 9.8 Å apart. There, at one mean-value k-point, away from Γ, VASP relaxed seven defect structures with PBEsol, and then, with r²SCAN, the best at each charge that the defect held. A relaxation stops, often at its first step in the second functional, once it is predicted to gain under 4 meV more in the first or 8 meV in the second, and that gain is counted. One that runs out of steps may have up to 50 meV left. The size correction (after Kumagai and Oba) uses a static permittivity of 13.1 to 13.7 by axis.", "Only the nearest neighbours are listed, so longer bonds may be left out.", "The remaining notes are on the crystal's structure and ground state.", "The gap in r²SCAN is typically 20 to 30% too narrow, by our tests."], "values": {"host_band_gap_eV": 2.2, "stable_charges": [0, -1], "transition_levels": [{"charges": "0/-1", "above_valence_band_eV": 0.09, "below_conduction_band_eV": 2.11, "kind": "shallow acceptor"}], "formation_energy_with_fermi_level_at_valence_band_top_eV": {"0": 1.58, "-1": 1.67}, "formation_energy_with_fermi_level_in_mid_gap_eV": 0.57, "growth_for_these_energies": {"favours_the_defect": "most", "chemical_potentials_from_elements_at_0_K_eV": {"K": -0.86, "Ba": -2.37}, "in_equilibrium_with": ["solid BaMg₂As₂ from the Materials Project", "solid K₂As₃ (structure by analogy)", "solid KMgAs from the Materials Project", "solid KMgF₃ from the Materials Project"]}}, "structure": {"origin_choice": 2, "cell": {"a": 4.397, "c": 9.608}, "sites": [["Ba", "2c", 0.25, 0.25, 0.346], ["Mg", "2a", 0.75, 0.25, 0], ["As", "2c", 0.25, 0.25, 0.8401], ["F", "2b", 0.75, 0.25, 0.5]], "relaxed_in": "r²SCAN", "starting_structure": "a calculated one, made by putting other elements into a structure from the Materials Project or the Crystallography Open Database and relaxing it with the learned potential PET-OMat"}, "ground_state": {"method": "r²SCAN", "program": "our DFT code", "energy_above_hull_meV_per_atom": 0, "magnetic_order": "none"}, "notes_on_the_results": {"notes": ["Aligned by the mean electrostatic potential, HSE06's valence-band top lies 0.24 eV below r²SCAN's, and its conduction-band bottom 0.02 eV above r²SCAN's, whose gap is 1.93 eV with the supercell's settings. Unless it is said below, a deep level stays put while those edges move, so its depth changes by that edge's shift.", "The formation energies and levels are from single points in our DFT code with r²SCAN, at the same k-point, on the structures that VASP relaxed: the perfect cell's and the defect's at a charge of −1. The elements' energies are our DFT code's too, as the chemical potentials are. The structures, the spins, the orbitals that decide which states count and the band masses are VASP's. So are r²SCAN's own gap and band edges above.", "The level (0/−1) is shallow: no deeper state of its hole was found by a search that began in PBEsol, and a hydrogen-like model with a calculated band mass of 1.1 free-electron masses binds it by roughly 0.086 eV.", "At a charge of −1, it has 4 F at 2.72 Å and 4 As at 3.68 Å, where Ba had 4 F at 2.65 Å and 4 As at 3.59 Å.", "F₂ is taken as no richer than at 1000 K and 1 bar, and all else is at 0 K. With the Fermi level less than 0.53 eV below the conduction-band bottom its energy is below zero, so it would form until it had pushed the Fermi level back."]}, "run_times": {"this_property": ["Our DFT code, r²SCAN single point (8 atoms, 64 k-points): 8 s on 4 vCPUs (AMD EPYC).", "Our DFT code, HSE06 single point (8 atoms, 64 k-points): 23 s on 16 vCPUs (AMD EPYC).", "Our DFT code, r²SCAN single point with band energies (8 atoms, 147 k-points, bands at 4 k-points): 8 s on 4 vCPUs (AMD EPYC).", "Our DFT code, r²SCAN DFPT Γ-point phonons, permittivity and Born charges with their ground state (8 atoms, 72 k-points, further k-points of its own for the field's response): 32 s on 16 vCPUs (AMD EPYC).", "pydefect, finite-size charge corrections, 7 runs: 3 s each on 4 vCPUs (AMD EPYC), summing to 21 s.", "Our DFT code, r²SCAN single point, 2 runs (48 atoms, 1 k-point): 24 s (charged cell) and 38 s on 4 vCPUs (Intel Xeon).", "Its runs, timed or not, include those on the perfect crystal, and any on an element, but not those behind its hull of competing phases."]}}